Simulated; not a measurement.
{"subject": "a clean grain boundary", "material": "Ru (hcp)", "boundary": "Σ7 (21-30)[0001] symmetric tilt boundary", "method": "Plane-wave PAW DFT in our DFT code, at 0 K, without vibrations or spin–orbit coupling. The cell is a periodic bicrystal of 54 atoms, with two equivalent boundaries about 12 Å apart. r²SCAN relaxed its atoms (to 0.01 eV/Å, from a shaken start in place of the program's test for saddles) and its third vector, with the other two held at r²SCAN's bulk lattice. The boundary's energy is the bicrystal's excess over the perfect crystal, on the same k-points in the plane. The work of separation is the energy to part one boundary into two faces in the same repeat, so it has no plastic work and no larger reconstruction. The faces are as the cut leaves them, and may keep part of the boundary. r²SCAN relaxed the faces on a coarser mesh, and their energy is on the bicrystal's. The values in PBEsol and RPBE are single points on r²SCAN's structures, scaled evenly to each method's own bulk volume. The bicrystal's mesh has 108 k-points, a Gaussian smearing of 0.15 eV is extrapolated to none, and the smooth cutoff's middle is 450 eV in r²SCAN, 450 eV in PBEsol and 450 eV in RPBE. The search for lower electronic states was on for these energies.", "search": "Potentials only proposed the structures. 1,330 trials, many with annealing, varied the grains' slide and the boundary's number of atoms, in repeats of up to 3 coincidence cells. Most ran on the learned potential NEP89, and the learned potential PET-MAD ranked the best. The first two searches, which were independent, ended on the same energy. r²SCAN relaxed 5 candidates, and this is the lowest that ended soundly, or the simplest within 0.003 J/m² plus 0.7% of it. The cut is the weakest that the potential found among 45 flat and wavy ones, with the two weakest compared in r²SCAN.", "lab_check": "This sort missed its lab check, of clean boundaries in metals. The median of three of our higher-energy boundaries stood for a polycrystal. The energies were measured hot, and ours are at 0 K. Works of separation are unchecked.", "our_tests": "These are of samples from all our crystals. Of 62 boundaries searched again, about three times as long and from other seeds, 4 fell by 3 to 5% in energy and no other by over 1%. In 30, grains 1.7 times as thick changed the energy by 1.3% on average (at most 6.5%), and the excess volume by 0.03 Å (10% of its mean). Relaxing 13 again, with no symmetry and the program's own tolerances and test for saddles, left 12 within 0.5%, while one grain of the other transformed. On six, VASP's r²SCAN was within 3% of our DFT code's in the work of separation, and in the energy within 4%, or 0.003 J/m² for a twin of 0.02.", "geometry": {"relation": "The upper grain is the lower one turned by 180° about the boundary's normal.", "disorientation_deg": 21.8, "lower_grain's_directions": {"x": "[0001]", "y": "[4-510]"}, "r²SCAN_lattice_constants_A": [2.704, 2.704, 4.262], "in_series": ["symmetric tilt about [0001], at 21.8° (the tilt angle, which is 0° on (11-20))", "twins by 180° about the boundary's normal"]}, "boundary_energy_J_m2": {"r²SCAN": 1.841, "PBEsol": 1.959, "RPBE": 1.676}, "work_of_separation_J_m2": {"r²SCAN": 5.22, "PBEsol": 5.75, "RPBE": 4.49}, "agreement": "The methods agree on the sign of the boundary's energy, and span 15% of r²SCAN's value. The methods agree on the sign of the work of separation, and span 24% of r²SCAN's value.", "r²SCAN_form": {"about": "A bond joins atoms within 3.24 Å. An atom is disturbed if its nearest shells, of twelve or more atoms, lie, as a root mean square, over a tenth of the shortest bond from their places in either grain. A hole's radius is the distance from its middle to the nearest nucleus. Counts are for one boundary.", "excess_volume_A3_per_A2": 0.29, "repeat_in_coincidence_cells": 1, "repeat's_area_A2": 30.5, "the_boundary's_plane_is": "no mirror or glide plane", "disturbed_atoms_per_nm2": 32.8, "net_bonds_missing_per_nm2": 9.8, "bonds_cut_in_separation_per_nm2": 52.5, "shortest_distances_A": {"bicrystal": {"Ru–Ru": 2.38}, "bulk": {"Ru–Ru": 2.64}}, "roomiest_hole's_radius_A": {"bicrystal": 2.02, "bulk": 1.89}}, "r²SCAN_sites": {"about": "The 12 most disturbed of the boundary's unlike sites, and then the bulk's.", "columns": ["element", "height_over_the_boundary_A", "in_each_repeat", "bonds", "shortest_bond_A", "mean_bond_A", "voronoi_volume_A3", "bader_charge_e"], "rows": [["Ru", -0.61, 1, 11, 2.38, 2.69, 14.0, -0.02], ["Ru", 0.56, 1, 11, 2.56, 2.63, 13.4, -0.02], ["Ru", 0.99, 1, 13, 2.62, 2.87, 16.5, 0.01], ["Ru", -1.06, 1, 11, 2.41, 2.76, 15.2, -0.02], ["Ru", 0.59, 1, 12, 2.64, 2.71, 14.0, -0.02], ["Ru", 1.77, 1, 11, 2.38, 2.64, 13.3, 0.01], ["Ru", -0.81, 1, 12, 2.59, 2.73, 14.3, -0.02], ["Ru", -1.97, 1, 11, 2.56, 2.65, 13.7, 0.0], ["Ru", -2.69, 1, 11, 2.63, 2.69, 14.5, 0.02], ["Ru", 2.34, 1, 11, 2.6, 2.68, 14.2, 0.01], ["Ru", 2.07, 1, 12, 2.59, 2.69, 13.6, 0.0], ["Ru", -2.08, 1, 12, 2.64, 2.7, 13.9, -0.01], ["Ru", "bulk", null, 12, 2.64, 2.67, 13.5, 0.0]]}, "r²SCAN_other_forms": [{"repeat_in_coincidence_cells": 1, "boundary_energy_J_m2": 1.938, "excess_volume_A3_per_A2": 0.25}], "r²SCAN_structure": {"about": "The relaxed bicrystal, in Cartesian Å. One boundary lies at z = 12.24, and the other at about 0.", "cell": [[4.262, 0.0, 0.0], [0.0, 7.154, 0.0], [0.0, 0.0, 24.483]], "atoms": ["Ru 1.07 2.71 0.56", "Ru 3.20 4.31 0.59", "Ru 1.07 0.13 0.99", "Ru 3.20 1.69 1.77", "Ru 1.07 4.81 2.07", "Ru 3.20 6.30 2.34", "Ru 1.07 2.23 3.13", "Ru 3.20 3.78 3.30", "Ru 1.07 6.84 3.83", "Ru 3.20 1.21 4.29", "Ru 1.07 4.29 4.78", "Ru 3.20 5.84 5.03", "Ru 1.07 1.72 5.74", "Ru 3.20 3.26 5.99", "Ru 1.07 6.34 6.52", "Ru 3.20 0.71 6.93", "Ru 1.07 3.79 7.44", "Ru 3.20 5.32 7.67", "Ru 1.07 1.24 8.40", "Ru 3.20 2.77 8.67", "Ru 1.07 5.83 9.11", "Ru 3.20 0.20 9.55", "Ru 1.07 3.25 10.16", "Ru 3.20 4.82 10.27", "Ru 1.07 0.71 11.18", "Ru 3.20 2.17 11.44", "Ru 1.07 5.50 11.63", "Ru 3.20 4.44 12.80", "Ru 1.07 2.84 12.84", "Ru 3.20 7.02 13.23", "Ru 1.07 5.47 14.02", "Ru 3.20 2.34 14.31", "Ru 1.07 0.86 14.58", "Ru 3.20 4.92 15.37", "Ru 1.07 3.37 15.54", "Ru 3.20 0.31 16.07", "Ru 1.07 5.95 16.53", "Ru 3.20 2.87 17.02", "Ru 1.07 1.32 17.28", "Ru 3.20 5.43 17.98", "Ru 1.07 3.90 18.23", "Ru 3.20 0.81 18.76", "Ru 1.07 6.44 19.17", "Ru 3.20 3.37 19.69", "Ru 1.07 1.84 19.91", "Ru 3.20 5.91 20.64", "Ru 1.07 4.39 20.92", "Ru 3.20 1.32 21.35", "Ru 1.07 6.96 21.80", "Ru 3.20 3.91 22.40", "Ru 1.07 2.33 22.51", "Ru 3.20 6.45 23.43", "Ru 1.07 4.99 23.68", "Ru 3.20 1.66 23.88"]}, "notes_on_the_results": {"doubts": ["In r²SCAN, PBEsol and RPBE the cleaved cell is spin-polarised."]}, "run_times": ["search for the boundary's low forms, on the learned potential NEP89 (in LAMMPS) and the learned potential PET-MAD, 2 runs: 489 to 508 s each on 16 vCPUs (AMD EPYC).", "r²SCAN relaxation of the bulk, in our DFT code (2 atoms): 21 s on 16 vCPUs (AMD EPYC).", "r²SCAN relaxation of one form of the boundary, with single points of it and of the perfect crystal, in our DFT code, 5 runs (54 to 62 atoms): 139 to 229 s each on 16 vCPUs (AMD EPYC).", "search for the boundary's lowest vacancy and self-interstitial, on the search's potentials (108 atoms): 116 s on 16 vCPUs (AMD EPYC).", "r²SCAN relaxation of the boundary's supercell, in our DFT code, 2 runs (108 atoms): 45 to 89 s each on 16 vCPUs (AMD EPYC).", "search for the weakest cut, on the learned potential PET-MAD (54 atoms): 42 s on 16 vCPUs (Intel Xeon).", "r²SCAN relaxation and single point of the cleaved cell, in our DFT code, 2 runs (54 atoms): 1,562 to 1,919 s each on 16 vCPUs (AMD EPYC).", "r²SCAN single points of the bicrystal and the perfect crystal, in our DFT code, 2 runs (54 to 56 atoms): 460 to 588 s each on 16 vCPUs (AMD EPYC).", "PBEsol relaxation of the bulk, in our DFT code (2 atoms): 17 s on 16 vCPUs (AMD EPYC).", "PBEsol single points of the bicrystal and the perfect crystal, in our DFT code (54 atoms): 302 s on 16 vCPUs (AMD EPYC).", "PBEsol single point of the cleaved cell, in our DFT code (54 atoms): 311 s on 16 vCPUs (AMD EPYC).", "RPBE relaxation of the bulk, in our DFT code (2 atoms): 17 s on 16 vCPUs (AMD EPYC).", "RPBE single points of the bicrystal and the perfect crystal, in our DFT code (54 atoms): 300 s on 16 vCPUs (AMD EPYC).", "RPBE single point of the cleaved cell, in our DFT code (54 atoms): 570 s on 16 vCPUs (AMD EPYC)."]}